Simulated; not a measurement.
{"formula": "Mg2Ni3Ge", "space_group": "P6_3/mmc", "property": "relaxed structure and formation energy", "method": {"name": "r²SCAN", "program": "dft", "known_error": "On alloys and other crystals with few anions or none in our tests, it missed measured formation enthalpies by 0.05 eV per atom and volumes by 1.5% on average. Its competing phases and elements may have used any of our builds. Put on one zero, their energies agreed within 0.13 meV per atom in nine of ten, but about one magnetic run in fifty ended in another state."}, "notes": ["A learned potential took the relaxation's first steps, and DFT finished it. No distortion of lower symmetry was looked for, except any that an order of spins or orbitals brings, so the crystal may be unstable against one.", "The hull is built from a list of measured and predicted phases of these elements, in the same method. Most of those were relaxed by a learned potential and then loosely by DFT, which in a few left the potential's cell as it was.", "In our tests the cohesive energies of 22 transition metals missed by 0.4 eV per atom on average, and a compound carries its elements' errors in proportion.", "The states at the Fermi level are averaged over about 0.1 eV.", "The formation energy is relative to hcp Mg, ferromagnetic fcc Ni and diamond Ge."], "structure": {"cell": {"a": 4.955, "c": 7.556}, "sites": [["Mg", "4f", "1/3", "2/3", 0.0645], ["Ni", "6h", 0.8285, 0.657, 0.25], ["Ge", "2a", 0, 0, 0]], "relaxed_in": "r²SCAN", "before_relaxation": {"source": "a calculated one from the Alexandria database", "space_group": "P6_3/mmc", "cell": {"a": 5.022, "c": 7.595}, "sites": [["Mg", "4f", "1/3", "2/3", 0.0644], ["Ni", "6h", 0.8279, 0.6558, 0.25], ["Ge", "2a", 0, 0, 0]]}}, "values": {"formation_energy_eV_per_atom": -0.35, "energy_above_hull_meV_per_atom": 0, "cohesive_energy_eV_per_atom": 3.89, "band_gap_eV": 0.0, "states_at_fermi_level_per_eV_per_atom": 0.39, "unenhanced_sommerfeld_coefficient_mJ_per_K2_per_mol_of_atoms": 0.93, "density_g_per_cm3": 6.15, "volume_Å3_per_atom": 13.39, "magnetic_order": "none", "dimensions_of_bonding": 3, "is_polar": false, "nearest_neighbours_Å": {"Ni–Ge": 2.39, "Mg–Ni": 2.75}, "neighbours": {"Mg": "9 Ni (3 at 2.75 and 6 at 2.85 Å), 4 Mg (1 at 2.80 and 3 at 3.02 Å) and 3 Ge at 2.90 Å", "Ni": "2 Ge at 2.39 Å, 4 Ni (2 at 2.41 and 2 at 2.55 Å) and 6 Mg (2 at 2.75 and 4 at 2.85 Å)", "Ge": "6 Ni at 2.39 Å and 6 Mg at 2.90 Å [icosahedron]"}, "shortest_distances_of_other_pairs_Å": {"Ge–Ge": 3.78}, "lowest_mixture_of_other_formulas": [{"formula": "Mg6Ni16Ge7", "space_group": "Fm-3m", "share_of_atoms": 0.453, "formation_energy_eV_per_atom": -0.357, "structure_is_from": "the Materials Project"}, {"formula": "Mg3Ni2Ge", "space_group": "Fd-3m", "share_of_atoms": 0.344, "formation_energy_eV_per_atom": -0.298, "structure_is_by_analogy": true}, {"formula": "MgNi2", "space_group": "P6_3/mmc", "share_of_atoms": 0.203, "formation_energy_eV_per_atom": -0.167, "structure_is_from": "the Materials Project"}], "energy_above_that_mixture_meV_per_atom": -51}, "notes_on_the_results": {"notes": ["Another structure of this formula, one built by analogy with a form of Mg₂Ni₃Si, in space group R-3m, lies 5 meV per atom below the crystal, which counts as a tie, and has nearly the same volume.", "No lower state came from starting with parallel spins."]}, "run_times": {"relaxation_and_ground_state": ["The learned potential PET-OMat, first guess at the structure, which DFT may not use (12 atoms): 14 s on 4 vCPUs (AMD EPYC).", "r²SCAN single point, 5 runs (12 atoms): from 12 s (245 k-points, light settings) to 25 s (700 k-points) on 4 vCPUs, summing to 85 s.", "r²SCAN relaxation (12 atoms, 320 k-points, 6 steps): 10 s on 16 vCPUs (Intel Xeon).", "r²SCAN single point with band energies (12 atoms, 384 k-points, bands at 129 k-points): 6 s on 16 vCPUs (AMD EPYC).", "Together these used 11 vCPU-minutes."]}}